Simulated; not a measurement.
{"material": "amorphous SiO₂/largely crystalline HfO₂ with an oxide layer of 50% Ce and 50% Li", "family": "dipole layers between amorphous silica and largely crystalline hafnia", "design": {"dopant": "Li", "codopant": "Ce", "share": 50}, "added_cations_1e14_per_cm2": {"Ce": 3.63, "Li": 3.63}, "method": "Learned potentials made this structure. NEP89 quenched the two films, and PET-MAD relaxed them, and then, with every mass set to 25 u, melted the middle of the stack at 5000 K, held it at 3200 K for 4.5 ps, cooled it to 1400 K in 9 ps and then to 100 K, and relaxed it. r²SCAN at 500 eV (PAW, Γ point, dipole correction) then relaxed it for up to 12 steps, towards 0.12 eV/Å. Atoms tagged 0 stayed where the potentials put them, and those tagged 2 moved as one body. The undoped stacks' and crystalline oxides' values were calculated beforehand in the DFT code, with the same PAW files. A threshold shift is the vacuum step of a blank, which is the same stack with a layer of HfO₂, less this stack's.", "check_against_measurements": "This method missed its check: for six elements, differences between mean shifts were 0.32 V off, where 0.25 was allowed and predicting no change gives 0.44. That supports a large change's direction, and not its size. The other quantities are unchecked. No measured shift was compared for Ce. No measured shift was compared for Li.", "limits": "There is no silicon channel, gate metal or fixed charge, and the layer was put at the interface by hand. The potentials have no explicit long-range electrostatics. PET-MAD's energies favour large dipoles more than r²SCAN's do, so it probably exaggerates differences between layers. The slab's free faces can set its gap. The melt's height is fixed by an assumed volume for each oxide, which the added thickness mostly repeats.", "note": "This is one small glass. Its step scatters from glass to glass by 0.6 to 1.2 V, depending on the layer, so only the mean of many is a prediction. A state's shares are as the DFT code divides it among the atoms, and another division would give other shares.", "zero_of_the_shifts": "The blank only adds HfO₂ to HfO₂, which should shift nothing, yet its vacuum step lies 0.26 ± 0.05 V from that of the stack with no layer, for an unknown cause. So the zero of these shifts is unsure by about that much, and those from the blank were mostly more negative than the measured ones.", "threshold_shift_of_all_cells_V": {"mean": -0.729, "standard_error": 0.064, "cells": 121, "mean_from_the_stack_with_no_layer": -0.467}, "r2SCAN": {"vacuum_step_hafnia_less_silica_eV": -1.144, "slab_gap_eV": 1.573, "highest_filled_state_shares": {"O": 0.95, "Si": 0.01, "Hf": 0.03, "Ce": 0.01, "Li": 0.0}, "lowest_empty_state_shares": {"O": 0.04, "Si": 0.0, "Hf": 0.0, "Ce": 0.96, "Li": 0.0}, "threshold_shift_V": 0.228, "largest_force_left_eV_per_angstrom": 0.052, "dopants": {"Ce": {"effective_coordination_number": 4.9, "oxygen_bond_angstrom": 2.231, "share_of_its_oxygens_on_Si": 0.5, "share_of_its_oxygens_on_Hf": 0.55}, "Li": {"effective_coordination_number": 2.91, "oxygen_bond_angstrom": 1.955, "share_of_its_oxygens_on_Si": 0.56, "share_of_its_oxygens_on_Hf": 0.33}}, "Si_O_Si_bridges": 41, "oxygens_on_one_Si": 14, "O_O_bonds": 0}, "structure_from_the_learned_potentials": {"cell_angstrom": [10.5, 10.5, 29.0], "elements": "O O O O O O O O O O Si O O Si O Si O Si Si Si O O Si O Si Si O O O O O O O O O Si Si Si Si O O O O Si Si Si Si O O O O O O Si O Si Si Si O Si Si O O O Si O O O O O O O O O Hf O O Hf O O O O Hf Hf O Hf Hf O O O O O O O Hf Hf Hf O O O Hf O O O O Hf O O O O O Hf Hf O O O O Hf O O O Hf Hf O O Hf Hf O O O Hf O Hf O O Hf Hf O Hf O Hf O O O O O O O Ce Li Ce O Li Li Li Ce O O O Ce O O", "tags": "111111010110011001101100110001111110100000001100101011010100010101000000212212122222111121121111122112211112221212222211212122112222211111212211111111111111111111", "positions_angstrom": [[0.352, 7.532, 12.009], [5.371, 7.308, 11.075], [9.664, 10.13, 11.037], [1.508, 0.546, 10.067], [9.816, 5.224, 11.352], [9.711, 3.723, 15.652], [4.453, 9.65, 7.015], [6.805, 3.449, 14.698], [8.537, 1.467, 6.567], [8.071, 7.129, 10.857], [3.291, 4.535, 11.469], [7.376, 3.233, 5.254], [0.946, 4.693, 7.256], [2.982, 9.772, 13.984], [5.688, 0.23, 10.902], [6.876, 3.673, 9.177], [5.668, 2.308, 6.779], [5.803, 10.293, 12.469], [1.691, 2.122, 10.555], [7.638, 4.477, 6.295], [7.517, 4.683, 10.247], [6.976, 2.119, 9.654], [7.037, 1.801, 6.039], [3.736, 7.984, 9.074], [0.485, 5.926, 12.253], [0.049, 10.34, 9.731], [4.227, 7.091, 6.668], [0.634, 2.072, 6.847], [2.06, 8.692, 7.149], [0.693, 2.17, 11.866], [3.021, 2.913, 11.107], [3.754, 5.491, 10.207], [6.809, 1.074, 16.07], [1.862, 5.206, 11.86], [4.561, 2.271, 15.153], [10.15, 5.696, 7.279], [0.689, 1.293, 13.257], [1.544, 3.213, 7.585], [5.978, 0.838, 9.426], [6.539, 0.26, 5.662], [0.088, 8.867, 8.981], [5.784, 6.479, 8.644], [7.687, 3.846, 7.793], [4.573, 2.698, 7.904], [6.763, 7.375, 11.877], [4.617, 6.777, 9.756], [0.469, 8.68, 7.399], [9.09, 5.178, 6.154], [6.862, 6.421, 13.161], [5.279, 3.87, 8.819], [6.873, 8.995, 12.314], [10.352, 9.984, 6.623], [4.403, 9.811, 13.125], [6.133, 1.941, 14.833], [9.738, 0.863, 8.754], [0.241, 2.531, 15.878], [5.798, 6.813, 7.037], [8.769, 5.745, 10.244], [4.536, 1.378, 8.86], [9.944, 0.983, 7.153], [3.575, 8.362, 7.485], [8.298, 2.392, 18.169], [6.461, 5.6, 6.208], [9.988, 6.541, 16.328], [6.073, 9.755, 6.878], [2.479, 8.254, 14.044], [9.519, 5.755, 8.772], [6.605, 8.215, 6.726], [3.15, 3.108, 7.244], [6.627, 10.364, 8.294], [1.504, 2.949, 9.172], [10.481, 7.232, 6.882], [4.763, 1.371, 21.929], [8.161, 7.691, 18.068], [1.261, 8.092, 23.319], [1.258, 9.346, 21.736], [6.564, 10.49, 20.005], [6.51, 5.508, 22.218], [10.343, 8.784, 14.798], [1.263, 6.621, 21.931], [6.509, 4.133, 23.689], [8.257, 9.348, 21.736], [10.01, 5.509, 22.218], [4.762, 2.84, 23.32], [3.109, 10.409, 15.49], [1.372, 3.958, 19.618], [6.568, 1.275, 18.314], [10.209, 2.781, 19.722], [8.26, 6.624, 21.928], [4.836, 7.673, 18.045], [10.239, 8.07, 19.437], [1.264, 4.095, 21.739], [8.356, 10.38, 18.078], [8.262, 5.099, 18.008], [3.146, 6.445, 18.201], [1.355, 9.383, 19.666], [10.049, 1.269, 18.4], [3.012, 1.693, 23.746], [3.01, 4.134, 23.697], [9.922, 1.167, 16.268], [8.247, 3.826, 19.623], [10.006, 1.694, 23.746], [3.012, 6.944, 23.746], [9.861, 5.273, 20.098], [5.036, 2.539, 17.795], [1.06, 7.221, 15.063], [1.235, 5.462, 18.309], [6.51, 9.384, 23.694], [8.261, 1.376, 21.92], [4.761, 6.623, 21.927], [3.1, 5.229, 20.089], [10.008, 0.258, 22.219], [6.482, 6.506, 18.323], [6.509, 6.942, 23.745], [10.01, 6.944, 23.744], [4.766, 9.347, 21.734], [4.758, 4.096, 21.738], [3.01, 0.258, 22.218], [2.803, 8.004, 19.44], [1.904, 0.206, 13.141], [1.26, 1.371, 21.936], [4.741, 9.132, 19.558], [4.762, 8.092, 23.318], [1.26, 0.08, 18.078], [3.011, 9.385, 23.687], [8.26, 2.842, 23.315], [4.718, 3.764, 19.543], [6.519, 5.233, 19.99], [8.26, 4.1, 21.733], [6.515, 1.691, 23.743], [8.26, 8.093, 23.32], [10.009, 4.136, 23.69], [6.513, 0.256, 22.218], [6.641, 6.147, 16.194], [9.769, 0.584, 13.566], [9.868, 6.412, 18.326], [8.239, 9.048, 19.621], [2.935, 2.757, 19.314], [1.26, 2.844, 23.323], [4.724, 5.103, 17.984], [3.011, 5.506, 22.223], [10.005, 9.385, 23.691], [9.991, 0.039, 20.093], [6.49, 7.979, 19.883], [6.357, 0.992, 13.445], [6.468, 2.691, 19.857], [3.089, 10.428, 20.147], [0.267, 5.773, 13.858], [8.589, 9.964, 15.804], [3.618, 2.97, 13.695], [8.296, 5.198, 15.419], [2.386, 6.918, 16.479], [5.18, 3.893, 16.384], [6.008, 4.667, 13.17], [6.247, 7.4, 14.766], [3.254, 1.186, 17.191], [4.287, 4.429, 12.694], [7.619, 8.709, 14.742], [1.119, 2.286, 14.518], [9.477, 8.989, 12.743], [4.883, 10.445, 18.023], [1.111, 2.659, 17.261]]}, "structure_after_r2SCAN": {"cell_angstrom": [10.5, 10.5, 29.0], "elements": "O O O O O O O O O O Si O O Si O Si O Si Si Si O O Si O Si Si O O O O O O O O O Si Si Si Si O O O O Si Si Si Si O O O O O O Si O Si Si Si O Si Si O O O Si O O O O O O O O O Hf O O Hf O O O O Hf Hf O Hf Hf O O O O O O O Hf Hf Hf O O O Hf O O O O Hf O O O O O Hf Hf O O O O Hf O O O Hf Hf O O Hf Hf O O O Hf O Hf O O Hf Hf O Hf O Hf O O O O O O O Ce Li Ce O Li Li Li Ce O O O Ce O O", "tags": "111111010110011001101100110001111110100000001100101011010100010101000000212212122222111121121111122112211112221212222211212122112222211111212211111111111111111111", "positions_angstrom": [[0.622, 7.333, 11.7], [5.49, 7.42, 11.022], [9.875, 10.153, 11.087], [1.629, 0.504, 9.9], [9.845, 5.085, 11.314], [10.29, 3.547, 15.535], [4.453, 9.65, 7.015], [7.183, 3.426, 14.602], [8.537, 1.467, 6.567], [8.22, 7.118, 10.794], [3.448, 4.399, 11.433], [7.376, 3.233, 5.254], [0.946, 4.693, 7.256], [3.343, 9.672, 13.867], [5.753, 0.201, 10.879], [6.876, 3.673, 9.177], [5.668, 2.308, 6.779], [6.121, 10.287, 12.396], [1.883, 2.05, 10.452], [7.638, 4.477, 6.295], [7.512, 4.682, 10.252], [6.978, 2.121, 9.645], [7.037, 1.801, 6.039], [3.736, 7.984, 9.074], [0.627, 5.751, 12.068], [0.121, 10.355, 9.691], [4.227, 7.091, 6.668], [0.634, 2.072, 6.847], [2.06, 8.692, 7.149], [0.952, 2.061, 11.798], [3.26, 2.811, 10.926], [3.876, 5.513, 10.294], [7.379, 1.03, 15.861], [1.934, 4.9, 11.762], [5.009, 2.114, 15.074], [10.15, 5.696, 7.279], [1.101, 1.173, 13.153], [1.544, 3.213, 7.585], [5.978, 0.838, 9.426], [6.539, 0.26, 5.662], [0.088, 8.867, 8.981], [5.784, 6.479, 8.644], [7.687, 3.846, 7.793], [4.573, 2.698, 7.904], [6.904, 7.417, 11.783], [4.66, 6.82, 9.776], [0.469, 8.68, 7.399], [9.09, 5.178, 6.154], [7.002, 6.456, 13.052], [5.279, 3.87, 8.819], [7.167, 9.016, 12.167], [10.352, 9.984, 6.623], [4.816, 9.766, 13.165], [6.587, 1.89, 14.687], [9.738, 0.863, 8.754], [0.926, 2.449, 15.74], [5.798, 6.813, 7.037], [8.807, 5.682, 10.23], [4.536, 1.378, 8.86], [9.944, 0.983, 7.153], [3.575, 8.362, 7.485], [8.942, 2.223, 17.979], [6.461, 5.6, 6.208], [10.598, 6.386, 16.163], [6.073, 9.755, 6.878], [2.878, 8.142, 13.808], [9.519, 5.755, 8.772], [6.605, 8.215, 6.726], [3.15, 3.108, 7.244], [6.627, 10.364, 8.294], [1.504, 2.949, 9.172], [10.481, 7.232, 6.882], [5.44, 1.189, 21.706], [8.825, 7.502, 17.922], [1.938, 7.91, 23.096], [1.936, 9.164, 21.512], [7.233, 10.325, 19.782], [7.187, 5.325, 21.995], [10.826, 8.618, 14.578], [1.94, 6.438, 21.708], [7.186, 3.95, 23.465], [8.934, 9.166, 21.513], [10.688, 5.327, 21.995], [5.44, 2.658, 23.097], [3.412, 10.286, 15.378], [2.042, 3.817, 19.389], [7.198, 1.135, 18.131], [10.885, 2.627, 19.5], [8.937, 6.441, 21.705], [5.49, 7.528, 17.798], [10.921, 7.926, 19.201], [1.941, 3.912, 21.516], [8.999, 10.215, 17.831], [8.894, 4.934, 17.781], [3.788, 6.294, 17.902], [2.022, 9.218, 19.461], [10.67, 1.09, 18.254], [3.69, 1.511, 23.523], [3.687, 3.952, 23.474], [10.688, 1.049, 16.155], [8.894, 3.668, 19.406], [10.683, 1.512, 23.523], [3.69, 6.762, 23.523], [10.524, 5.096, 19.877], [5.679, 2.399, 17.624], [1.549, 7.049, 14.847], [1.894, 5.341, 18.103], [7.187, 9.202, 23.471], [8.938, 1.194, 21.697], [5.438, 6.44, 21.704], [3.775, 5.08, 19.849], [10.685, 0.076, 21.996], [7.128, 6.367, 18.136], [7.186, 6.759, 23.522], [10.688, 6.762, 23.521], [5.444, 9.165, 21.51], [5.435, 3.913, 21.514], [3.687, 0.076, 21.995], [3.438, 7.858, 19.127], [2.301, 0.09, 12.963], [1.937, 1.188, 21.712], [5.388, 8.969, 19.32], [5.439, 7.91, 23.095], [1.923, 0.008, 17.944], [3.688, 9.203, 23.464], [8.938, 2.66, 23.092], [5.376, 3.63, 19.338], [7.18, 5.068, 19.779], [8.938, 3.918, 21.51], [7.192, 1.509, 23.52], [8.937, 7.91, 23.096], [10.686, 3.953, 23.467], [7.19, 0.073, 21.995], [7.305, 6.114, 16.0], [10.203, 0.48, 13.584], [10.518, 6.253, 18.155], [8.889, 8.895, 19.401], [3.599, 2.598, 19.128], [1.938, 2.662, 23.1], [5.38, 4.96, 17.746], [3.689, 5.324, 22.0], [10.683, 9.203, 23.468], [10.619, -0.146, 19.886], [7.123, 7.822, 19.671], [6.769, 0.998, 13.282], [7.122, 2.533, 19.666], [3.77, 10.254, 19.918], [0.41, 5.743, 13.687], [9.179, 10.049, 15.526], [3.817, 2.822, 13.767], [8.896, 5.062, 15.265], [2.993, 6.7, 16.167], [5.761, 3.779, 16.219], [6.135, 4.724, 13.181], [6.813, 7.413, 14.686], [3.864, 1.072, 17.063], [4.392, 4.297, 12.705], [8.218, 8.71, 14.447], [1.707, 2.211, 14.318], [9.8, 8.755, 12.597], [5.535, 10.294, 17.794], [1.891, 2.643, 17.029]]}, "run_times": ["melt and quench of 2 cells with the learned potential PET-MAD, 64 runs (162 atoms): 2,129 to 5,358 s each on 4 vCPUs (AMD EPYC, Intel Xeon).", "r²SCAN relaxation, 128 runs (162 atoms): 332 to 5,263 s each on 16 vCPUs (AMD EPYC, Intel Xeon).", "HSE06 single point, 4 runs (162 atoms): 456 to 1,578 s each on 16 vCPUs (AMD EPYC, Intel Xeon)."]}